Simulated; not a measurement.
{"formula": "Sc3Rh4Al", "space_group": "R-3m", "property": "plasma frequency and Fermi velocity", "method": {"name": "r²SCAN", "program": "The DFT code and BoltzTraP2 26.3.1", "known_error": "In our tests on 28 metals, its plasma frequencies missed the measured ones by 13% in the median and were mostly too high, most of all in the magnets Fe and FeSn, at 1.7 and 2.6 times the measured."}, "notes": ["BoltzTraP2 interpolated the bands from 1248 irreducible k-points. The sums over the Fermi surface are at 300 K, without spin–orbit coupling. The plasma frequency is Drude's, unscreened. All electrons are taken to have one mean free path λ, which isn't calculated. Correlations that make electrons heavier are left out."], "structure": {"cell": {"a": 4.457, "c": 21.842}, "sites": [["Sc", "3a", 0, 0, 0], ["Sc", "6c", 0, 0, 0.2463], ["Rh", "6c", 0, 0, 0.126], ["Rh", "6c", 0, 0, 0.377], ["Al", "3b", 0, 0, 0.5]], "relaxed_in": "r²SCAN", "starting_structure": "a calculated one from the Alexandria database"}, "values": {"plasma_frequency_eV": 2.51, "rms_fermi_velocity_1e5_m_per_s": 4.72, "resistivity_times_mean_free_path_1e-16_ohm_m2": 39.8, "lowest_plasma_frequency_eV": 2.46, "highest_plasma_frequency_eV": 2.59, "resistivity_times_mean_free_path_along_best_axis_1e-16_ohm_m2": 38.3, "resistivity_times_mean_free_path_along_worst_axis_1e-16_ohm_m2": 40.5}, "ground_state": {"method": "r²SCAN", "program": "dft", "energy_above_hull_meV_per_atom": 21, "magnetic_order": "none"}, "notes_on_the_results": {"notes": ["The plasma frequency is 2.46 eV in the ab plane and 2.59 along c, with a root mean square of 2.51. On their own k-mesh, these sums have 0.17 states per eV and atom at the Fermi level.", "The resistivity times λ is 40.5 × 10⁻¹⁶ Ω m² in the ab plane and 38.3 along c, with a harmonic mean of 39.8."]}, "run_times": {"this_property": ["r²SCAN single point with band energies, 2 runs (8 atoms, 392 k-points): 14 s (bands at 88 k-points) and 20 s (bands at 169 k-points) on 4 vCPUs (AMD EPYC).", "r²SCAN single point with band energies, 5 runs (8 atoms, 392 k-points): from 10 s (bands at 320 k-points) to 23 s (bands at 1,248 k-points) on 16 vCPUs (AMD EPYC), summing to 67 s.", "BoltzTraP2, band interpolation and Boltzmann transport, 4 runs (8 atoms): from 5 s (3 bands, 88 irreducible k-points) to 11 s (4 bands, 1,248 irreducible k-points) on 4 vCPUs (AMD EPYC), summing to 27 s.", "Together these used 22 vCPU-minutes."]}}